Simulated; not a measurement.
{"formula": "Si2SeS3", "space_group": "Cm", "property": "Seebeck coefficient against doping and temperature", "of": {"carriers": "holes"}, "method": {"name": "Boltzmann equation at a constant relaxation time, on r²SCAN's bands with spin–orbit coupling and without rVV10", "program": "The DFT code and BoltzTraP2 26.3.1"}, "notes": ["BoltzTraP2 interpolated the bands from 326 k-points that symmetry leaves distinct, and misses further points near the edges by about 1 meV.", "Each mass is that of one parabolic band with as many holes and the same conductivity or Seebeck coefficient.", "The values without an axis are for grains of all orientations side by side. In so low a symmetry the axes are the conductivity's principal ones, which are found anew at each doping and temperature.", "While one sign of carrier conducts, the coefficient depends on how the relaxation time changes with energy, and not on its length. The second set of values has scattering in proportion to the density of states, which in doped crystals missed measurements by more, nearly always falling short, and sometimes had the wrong sign.", "The highest power factor is sought among the dopings of 10¹⁷ to 10²¹ per cm³ that give the coefficient the carriers' own sign, and leave the Fermi level within 0.5 eV of the gap.", "Doping only moves the Fermi level in the static crystal's bands, which is crude at 10²¹ per cm³. Phonon drag and polarons are left out, and whether the crystal can be so doped or so heated isn't calculated.", "The remaining notes are on the crystal's structure and ground state.", "The gap in r²SCAN+rVV10 is typically 20 to 30% too narrow, by our tests."], "caution": "Some of these results are doubtful; see the notes after them.", "values": {"net_doping_per_cm3": [1e+18, 1e+19, 1e+20, 1e+21], "seebeck_coefficient_microvolt_per_K": {"300 K": [641, 443, 250, 79], "600 K": [716, 518, 320, 130], "900 K": [751, 553, 355, 158]}, "seebeck_coefficient_with_scattering_by_density_of_states_microvolt_per_K": {"300 K": [581, 385, 204, 70], "600 K": [685, 487, 292, 112], "900 K": [727, 528, 331, 138]}, "seebeck_coefficient_by_axis_microvolt_per_K": {"best conducting": {"300 K": [649, 451, 257, 82], "600 K": [722, 523, 326, 134], "900 K": [756, 558, 359, 162]}, "second": {"300 K": [640, 442, 249, 78], "600 K": [713, 515, 317, 125], "900 K": [747, 549, 350, 153]}, "third": {"300 K": [596, 398, 205, 60], "600 K": [684, 486, 291, 123], "900 K": [740, 542, 346, 166]}}, "conductivity_over_relaxation_time_1e18_per_ohm_m_s": {"300 K": [0.015, 0.15, 1.5, 13], "600 K": [0.014, 0.14, 1.4, 13], "900 K": [0.013, 0.13, 1.3, 12]}, "conductivity_over_relaxation_time_by_axis_1e18_per_ohm_m_s": {"best conducting": {"300 K": [0.022, 0.22, 2.2, 21], "600 K": [0.021, 0.21, 2.1, 21], "900 K": [0.02, 0.2, 2.0, 19]}, "second": {"300 K": [0.019, 0.19, 1.9, 17], "600 K": [0.017, 0.17, 1.7, 16], "900 K": [0.016, 0.16, 1.6, 14]}, "third": {"300 K": [0.0037, 0.036, 0.33, 1.8], "600 K": [0.0024, 0.024, 0.23, 1.8], "900 K": [0.002, 0.02, 0.2, 1.7]}}, "fermi_level_below_the_valence_band_top_eV": {"300 K": [-0.12, -0.06, 0.0, 0.11], "600 K": [-0.31, -0.19, -0.06, 0.1], "900 K": [-0.51, -0.33, -0.15, 0.07]}, "conductivity_mass_in_electron_masses": {"300 K": [1.9, 1.9, 1.9, 2.1], "600 K": [2.1, 2.1, 2.1, 2.2], "900 K": [2.2, 2.2, 2.2, 2.4]}, "seebeck_mass_in_electron_masses": {"300 K": [3.1, 3.1, 3.1, 2.8], "600 K": [2.8, 2.8, 2.8, 2.5], "900 K": [2.5, 2.5, 2.4, 2.2]}, "highest_power_factor_over_relaxation_time_1e10_W_per_m_K2_s": {"300 K": 12, "600 K": 23, "900 K": 30}, "doping_at_that_power_factor_per_cm3": {"300 K": 3e+20, "600 K": 6e+20, "900 K": 8e+20}, "seebeck_coefficient_at_that_power_factor_microvolt_per_K": {"300 K": 154, "600 K": 169, "900 K": 178}, "gap_of_these_bands_eV": 2.81}, "structure": {"cell": {"a": 11.173, "b": 5.597, "c": 5.618, "beta": 119.97}, "sites": [["Si", "4b", 0, 0.2472, 0], ["Se", "2a", 0.3722, 0, 0.6461], ["S", "2a", 0.1181, 0, 0.9115], ["S", "2a", 0.6164, 0, 0.3186], ["S", "2a", 0.8865, 0, 0.1012]], "relaxed_in": "r²SCAN+rVV10", "starting_structure": "a calculated one from the Open Quantum Materials Database"}, "ground_state": {"method": "r²SCAN+rVV10", "program": "dft", "energy_above_hull_meV_per_atom": 13, "magnetic_order": "none"}, "notes_on_the_results": {"notes": ["The bands have a gap of 2.81 eV, against a gap of 2.82 eV without spin–orbit coupling.", "Within 0.3 eV of their top, the valence bands have maxima at a point near k = (0.5, 0, −0.56) (2 valleys). Here k is in the reciprocal axes of the conventional cell. Valleys with a barrier of under 15 meV between them count as one."], "on_the_method": {"known_error": "In our only tests with gaps over 1 eV in r²SCAN, on three oxides and TiCoSb, whose gaps reach 2.2 eV, it fell short of all 14 measured coefficients, typically by a third."}}, "run_times": {"this_property": ["r²SCAN single point, 2 runs (6 atoms): 8 s (4×4×4 k-mesh) and 14 s (245 k-points) on 4 vCPUs (AMD EPYC).", "r²SCAN single point with band energies, 3 runs (6 atoms, 4×4×4 k-mesh): from 8 s (bands at 10 k-points) to 18 s (bands at 132 k-points) on 4 vCPUs (AMD EPYC), summing to 36 s.", "r²SCAN+SOC single point with band energies, 3 runs (6 atoms, 4×4×4 k-mesh): from 15 s (bands at 70 k-points) to 23 s (bands at 224 k-points) on 16 vCPUs (AMD EPYC), summing to 54 s.", "BoltzTraP2, band interpolation and Boltzmann transport (6 atoms, 12 bands, 326 irreducible k-points): 6 s on 4 vCPUs (Intel Xeon).", "BoltzTraP2, band interpolation and search for valleys (6 atoms, 12 bands, 326 irreducible k-points): 3 s on 4 vCPUs (Intel Xeon).", "Together these used 19 vCPU-minutes."]}}